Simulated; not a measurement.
{"formula": "Zr2SbAs", "space_group": "R3m", "property": "optical response and colour of a metal", "method": {"name": "r²SCAN", "program": "dft", "known_error": "In our tests on 21 metals, its reflectance near 633 nm missed the measured one by 4 percentage points in the median, but by 19 to 28 in copper, TiN and AuAl₂, and in an earlier test by 38 in VN."}, "notes": ["The spectrum is that of independent particles, without local fields or spin–orbit coupling. The free electrons' damping isn't calculated, but taken as 0.1 eV. The transitions between bands are smeared by 0.1 eV, and their lifetimes, which would smooth peaks and dips, are left out.", "A reflectance is a flat surface's at normal incidence, and the colour is that of its mirror reflection in daylight. They and ε are means over polarisations. The film is free-standing and has that mean ε, and the sunlight is AM1.5G. The sphere is far smaller than the wavelength, and a value for a range is a mean over photon energy."], "caution": "Some of these results are doubtful; see the notes after them.", "values": {"unscreened_plasma_energy_of_free_electrons_eV": null, "polarisation_of_plasmon_and_onset": "none, as they are those of the mean ε", "lowest_plasmon_eV": null, "interband_onset_eV": null, "reflectance_percent": {"450 nm": 48, "550 nm": 50, "633 nm": 50, "650 nm": 50}, "permittivity_at_633_nm": {"ε1": 5.7, "ε2": 21}, "interband_ε2": {"0.5 eV": 55, "0.75 eV": 50, "1 eV": 34, "1.25 eV": 27, "1.5 eV": 24, "2 eV": 21, "3 eV": 13, "5 eV": 9.8}, "colour_CIELAB": {"L*": 76, "a*": 0, "b*": 2, "C*": 2}, "sunlight_absorbed_by_an_opaque_piece_percent": 47, "daylight_through_a_10_nm_film_percent": 24, "width_of_hyperbolic_range_eV": 0.0, "absorption_of_a_small_sphere_in_water_um2_per_um3": {"400 to 700 nm": 14, "700 to 1350 nm": 5.0}, "mean_interband_ε2_from_800_to_2500_nm": 38}, "structure": {"cell": {"a": 3.889, "c": 20.525}, "sites": [["Zr", "3a", 0, 0, 0], ["Zr", "3a", 0, 0, 0.189], ["Sb", "3a", 0, 0, 0.4271], ["As", "3a", 0, 0, 0.5958]], "relaxed_in": "r²SCAN", "starting_structure": "a calculated one from the Alexandria database"}, "ground_state": {"method": "r²SCAN", "program": "dft", "energy_above_hull_meV_per_atom": 47, "magnetic_order": "none"}, "notes_on_the_results": {"notes": ["In this method it is a semimetal, whose few free carriers depend on how the Fermi level is smeared. Their plasma energy comes out about 1.1 eV (1.2 across c and 0.8 along c), which is too rough to count as a value, and the plasmon gets none either.", "Up to 8 eV, the mean ε₂ of the transitions between bands has a local peak of 64 at 0.6 eV. It is already over 1 at 0.3 eV, the lowest energy that is looked at, so no onset is given.", "At 633 nm, depending on the polarisation, it reflects 47% across c and 57% along c, a contrast of 10 points.", "The absorption of a small sphere of it in water has no strong, clear peak between 0.5 and 5 eV, but rises to 53 μm² per μm³ by 5 eV. The sphere's plasmon needs ε₁ near −3.5 and a small ε₂.", "From 2.11 eV to 2.65 eV, ε₁ is negative for one polarisation and positive for another, and that is the widest of several such stretches. But to count as hyperbolic it has to be larger in size than ε₂ in both, and no such range is 0.05 eV wide. Within that stretch it comes nearest at 2.44 eV, where ε is 5.8 + 16i across c and −2.7 + 17i along c.", "The remaining notes are on the crystal's structure and ground state.", "The crystal lies 47 meV per atom above another structure of this formula, one built by analogy with a form of Zr₂SbP, in space group P6_3/mmc."]}, "run_times": {"this_property": ["r²SCAN single point with independent-particle optics (4 atoms, 864 k-points, 63 bands, k·p interpolation between the k-points): 55 s on 4 vCPUs (Intel Xeon)."]}}